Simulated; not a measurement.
{"formula": "V5MnRu2", "space_group": "I4/mmm", "property": "electric field gradients and quadrupole couplings", "method": {"name": "r²SCAN", "program": "dft", "known_error": "In our tests on 74 crystals, none a known magnet or with a U, 83 quadrupole couplings lay typically 10% from the measured ones, but small ones can be far off, and in four salts with nearly degenerate d orbitals Fe's Mössbauer splittings were mostly 1.6 to 3 times too large."}, "notes": ["The gradients are for atoms at rest. Vzz is the tensor's principal value of largest size. A coupling is the size of eQVzz/h, for the isotope's tabulated quadrupole moment Q (Stone, IAEA, INDC(NDS)-0833, 2021). A site's number counts its element's sites in the structure's order.", "The gradients are those of the magnetic state, whose order, uneven filling of the orbitals or slight distortion can give a site a gradient or an asymmetry that the structure's symmetry forbids. Where it makes a site's atoms differ, the largest is given. An NQR line leaves out the hyperfine field of that order, which would split it.", "The remaining notes are on the crystal's structure and ground state.", "r²SCAN can give a metal moments that are too large, or that the real one lacks, and can choose the wrong order."], "caution": "Some of these results are doubtful; see the notes after them.", "values": {"sites": {"V1": {"Vzz_1e21_V_per_m2": 0.75, "asymmetry": 0.0, "Vzz_axis": "along c", "isotope": "51V", "quadrupole_coupling_size_MHz": 0.941, "highest_NQR_line_MHz": 0.202}, "V2": {"Vzz_1e21_V_per_m2": 0.33, "asymmetry": 0.07, "Vzz_axis": "at right angles to c", "isotope": "51V", "quadrupole_coupling_size_MHz": 0.416, "highest_NQR_line_MHz": 0.089}, "Mn": {"Vzz_1e21_V_per_m2": 2.35, "asymmetry": 0.0, "isotope": "55Mn", "quadrupole_coupling_size_MHz": 18.8, "highest_NQR_line_MHz": 5.63}, "Ru": {"Vzz_1e21_V_per_m2": -1.27, "asymmetry": 0.0, "isotope": "101Ru", "quadrupole_coupling_size_MHz": 14.1, "highest_NQR_line_MHz": 4.23}}}, "structure": {"cell": {"a": 4.177, "c": 11.885}, "sites": [["V", "2a", 0, 0, 0], ["V", "8g", 0, 0.5, 0.1213], ["Mn", "2b", 0, 0, 0.5], ["Ru", "4e", 0, 0, 0.2509]], "relaxed_in": "r²SCAN", "starting_structure": "a calculated one from the Alexandria database"}, "ground_state": {"method": "r²SCAN", "program": "dft", "energy_above_hull_meV_per_atom": 35, "magnetic_order": "ferrimagnetic"}, "notes_on_the_results": {"notes": ["At V2, a coarser mesh of k-points changes the gradient by 5%.", "By Löwdin's projections, V1's d orbitals hold 4.10 electrons, and dxy + dx²−y² − (dxz + dyz)/2 − dz² is −0.01, with z along the axis of Vzz; V2's d orbitals hold 3.90 electrons, and dxy + dx²−y² − (dxz + dyz)/2 − dz² is −0.05, with z along the axis of Vzz. These counts move charge from anions to cations, so they compare only between sites with like neighbours, and to about 0.03 electron. A positive imbalance makes Vzz more positive, but uneven p orbitals, which aren't counted, often outweigh it.", "At Mn and Ru, a coarser mesh of k-points may change the gradient by up to a quarter, or by 0.04 × 10²¹ V/m² where it is small."]}, "run_times": {"this_property": ["r²SCAN single point with electric field gradients, 2 runs (8 atoms, spin-polarised): 53 s (1,944 k-points) and 89 s (4,000 k-points) on 16 vCPUs (AMD EPYC).", "r²SCAN single point (8 atoms, 864 k-points, spin-polarised): 1.7 min on 4 vCPUs (AMD EPYC).", "Together these used 45 vCPU-minutes."]}}